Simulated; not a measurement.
{"formula": "Cd2Ru(CN)6", "space_group": "P-31m", "property": "infrared spectrum", "method": {"name": "r²SCAN, from the harmonic vibrations at Γ and the Born charges", "program": "dft", "known_error": "In our tests of r²SCAN on 200 measured infrared and Raman lines of 41 crystals, half of the frequencies were within 1.6% and nine in ten within 7%, soft ones worst, but no intensity was compared with a measurement."}, "notes": ["By symmetry, the optical modes are 4A1g + 7Eg, seen in Raman spectra alone; 5A2u + 7Eu, seen in infrared spectra alone; and 2A1u + 3A2g, seen in neither.", "Only a few kinds of bond are examined in naming a mode's motion, so it may also stretch others.", "The lines are at their harmonic, transverse frequencies. Stability away from Γ wasn't calculated. Intensities are areas, averaged over directions and for a mole of the formula as it's written. A relative one has the largest as 100, and is null where symmetry forbids the line. Brackets give the direction of the field that is absorbed. Only the main shares of the kinetic energy are given.", "The remaining notes are on the crystal's structure and ground state.", "The gap in r²SCAN is typically 20 to 30% too narrow, by our tests."], "caution": "Some of these results are doubtful; see the notes after them.", "values": {"infrared_active_lines": 12, "strongest_line_cm-1": 2052, "its_intensity_km_per_mol": 5077, "total_intensity_km_per_mol": 10779, "highest_polar_longitudinal_frequency_cm-1": 2114, "lines": [{"frequency_cm-1": 70, "symmetry": "A2g", "relative_intensity": null, "raman_active": false, "kinetic_energy": "Cd 93%"}, {"frequency_cm-1": 104, "symmetry": "Eg", "relative_intensity": null, "raman_active": true, "kinetic_energy": "N 42%, Cd 39%, C 18%", "motion": "shifts CN groups"}, {"frequency_cm-1": 105, "symmetry": "Eu (⊥ c)", "relative_intensity": 4, "raman_active": false, "kinetic_energy": "Ru 41%, Cd 40%"}, {"frequency_cm-1": 133, "symmetry": "A2u (∥ c)", "relative_intensity": 2, "raman_active": false, "kinetic_energy": "Ru 44%, Cd 31%, N 18%"}, {"frequency_cm-1": 143, "symmetry": "Eg", "relative_intensity": null, "raman_active": true, "kinetic_energy": "Cd 57%, N 31%"}, {"frequency_cm-1": 160, "symmetry": "Eu (⊥ c)", "relative_intensity": 1, "raman_active": false, "kinetic_energy": "N 81%", "motion": "shifts CN groups"}, {"frequency_cm-1": 169, "symmetry": "A2u (∥ c)", "relative_intensity": 5, "raman_active": false, "kinetic_energy": "N 71%, Cd 20%", "motion": "shifts CN groups"}, {"frequency_cm-1": 182, "symmetry": "A1g", "relative_intensity": null, "raman_active": true, "kinetic_energy": "N 88%", "motion": "shifts CN groups"}, {"frequency_cm-1": 184, "symmetry": "Eg", "relative_intensity": null, "raman_active": true, "kinetic_energy": "N 83%", "motion": "shifts CN groups"}, {"frequency_cm-1": 237, "symmetry": "A2g", "relative_intensity": null, "raman_active": false, "kinetic_energy": "C 54%, N 39%", "motion": "shifts CN groups"}, {"frequency_cm-1": 248, "symmetry": "Eu (⊥ c)", "relative_intensity": 6, "raman_active": false, "kinetic_energy": "N 77%", "motion": "shifts CN groups"}, {"frequency_cm-1": 332, "symmetry": "A1u", "relative_intensity": null, "raman_active": false, "kinetic_energy": "N 74%, C 26%", "motion": "shifts CN groups"}, {"frequency_cm-1": 345, "symmetry": "Eg", "relative_intensity": null, "raman_active": true, "kinetic_energy": "C 69%, N 31%", "motion": "turns CN groups"}, {"frequency_cm-1": 379, "symmetry": "A2g", "relative_intensity": null, "raman_active": false, "kinetic_energy": "N 56%, C 44%", "motion": "turns CN groups"}, {"frequency_cm-1": 412, "symmetry": "Eu (⊥ c)", "relative_intensity": 0, "raman_active": false, "kinetic_energy": "N 44%, C 41%", "motion": "shifts CN groups"}, {"frequency_cm-1": 427, "symmetry": "A2u (∥ c)", "relative_intensity": 0, "raman_active": false, "kinetic_energy": "C 41%, N 41%, Ru 16%", "motion": "shifts CN groups"}, {"frequency_cm-1": 467, "symmetry": "A1g", "relative_intensity": null, "raman_active": true, "kinetic_energy": "C 80%, N 20%", "motion": "turns CN groups"}, {"frequency_cm-1": 488, "symmetry": "Eg", "relative_intensity": null, "raman_active": true, "kinetic_energy": "C 77%, N 23%", "motion": "turns CN groups"}, {"frequency_cm-1": 502, "symmetry": "Eu (⊥ c)", "relative_intensity": 0, "raman_active": false, "kinetic_energy": "C 84%", "motion": "turns CN groups"}, {"frequency_cm-1": 510, "symmetry": "Eg", "relative_intensity": null, "raman_active": true, "kinetic_energy": "C 52%, N 47%", "motion": "shifts CN groups"}, {"frequency_cm-1": 527, "symmetry": "A1u", "relative_intensity": null, "raman_active": false, "kinetic_energy": "C 74%, N 26%", "motion": "turns CN groups"}, {"frequency_cm-1": 529, "symmetry": "A1g", "relative_intensity": null, "raman_active": true, "kinetic_energy": "N 50%, C 50%", "motion": "shifts CN groups"}, {"frequency_cm-1": 570, "symmetry": "A2u (∥ c)", "relative_intensity": 3, "raman_active": false, "kinetic_energy": "C 72%, Ru 19%", "motion": "turns CN groups"}, {"frequency_cm-1": 590, "symmetry": "Eu (⊥ c)", "relative_intensity": 9, "raman_active": false, "kinetic_energy": "C 71%, Ru 17%", "motion": "turns CN groups"}, {"frequency_cm-1": 2052, "symmetry": "Eu (⊥ c)", "relative_intensity": 100, "raman_active": false, "kinetic_energy": "C 55%, N 45%", "motion": "stretches C–N"}, {"frequency_cm-1": 2061, "symmetry": "A2u (∥ c)", "relative_intensity": 80, "raman_active": false, "kinetic_energy": "C 55%, N 45%", "motion": "stretches C–N"}, {"frequency_cm-1": 2083, "symmetry": "Eg", "relative_intensity": null, "raman_active": true, "kinetic_energy": "C 56%, N 44%", "motion": "stretches C–N"}, {"frequency_cm-1": 2167, "symmetry": "A1g", "relative_intensity": null, "raman_active": true, "kinetic_energy": "C 57%, N 43%", "motion": "stretches C–N"}]}, "structure": {"cell": {"a": 6.355, "c": 6.623}, "sites": [["Cd", "2c", "1/3", "2/3", 0], ["Ru", "1b", 0, 0, 0.5], ["C", "6k", 0.2494, 0, 0.3155], ["N", "6k", 0.3846, 0, 0.1949]], "relaxed_in": "r²SCAN", "starting_structure": "a calculated one from the Open Quantum Materials Database"}, "ground_state": {"method": "r²SCAN", "program": "dft", "energy_above_hull_meV_per_atom": 133, "magnetic_order": "none"}, "notes_on_the_results": {"notes": ["The second strongest line, at 2061 cm⁻¹, is 80% as strong as the strongest, so a small error could make them change places.", "The Born charges, as means over directions and each element's atoms, are 2.82 for Cd, −2.95 for Ru, 1.27 for C and −1.72 for N. A line's dipole needn't follow from the mean Born charges, since their principal values run from 0.36 to 3.00 for C and from −3.43 to −0.67 for N."]}, "run_times": {"this_property": ["r²SCAN DFPT Γ-point phonons, permittivity and Born charges with their ground state (15 atoms, 4×4×4 k-mesh, further k-points of its own for the field's response): 39 s on 16 vCPUs (Intel Xeon)."]}}